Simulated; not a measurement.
{"formula": "AgGaO2", "space_group": "R-3m", "property": "infrared spectrum", "method": {"name": "r²SCAN, from the harmonic vibrations at Γ and the Born charges", "program": "dft", "known_error": "In our tests of r²SCAN on 200 measured infrared and Raman lines of 41 crystals, half of the frequencies were within 1.6% and nine in ten within 7%, soft ones worst, but no intensity was compared with a measurement."}, "notes": ["By symmetry, the optical modes are A1g + Eg, seen in Raman spectra alone; and 2A2u + 2Eu, seen in infrared spectra alone.", "The lines are at their harmonic, transverse frequencies. Stability away from Γ wasn't calculated. Intensities are areas, averaged over directions and for a mole of the formula as it's written. A relative one has the largest as 100, and is null where symmetry forbids the line. Brackets give the direction of the field that is absorbed. Only the main shares of the kinetic energy are given. A line with no motion named may still stretch bonds.", "The remaining notes are on the crystal's structure and ground state.", "r²SCAN puts Cu's and Ag's filled d levels too high, so such a compound's gap is typically 0.8 to 1.5 eV too narrow, and can close."], "values": {"infrared_active_lines": 4, "strongest_line_cm-1": 365, "its_intensity_km_per_mol": 1425, "total_intensity_km_per_mol": 2288, "highest_polar_longitudinal_frequency_cm-1": 687, "lines": [{"frequency_cm-1": 81, "symmetry": "Eu (⊥ c)", "relative_intensity": 0, "raman_active": false, "kinetic_energy": "Ag 48%, Ga 39%"}, {"frequency_cm-1": 292, "symmetry": "A2u (∥ c)", "relative_intensity": 0, "raman_active": false, "kinetic_energy": "Ga 53%, Ag 45%"}, {"frequency_cm-1": 361, "symmetry": "Eg", "relative_intensity": null, "raman_active": true, "kinetic_energy": "O 100%", "motion": "stretches Ga–O"}, {"frequency_cm-1": 365, "symmetry": "Eu (⊥ c)", "relative_intensity": 100, "raman_active": false, "kinetic_energy": "O 73%, Ga 27%", "motion": "stretches Ga–O"}, {"frequency_cm-1": 548, "symmetry": "A2u (∥ c)", "relative_intensity": 60, "raman_active": false, "kinetic_energy": "O 82%", "motion": "stretches Ag–O and Ga–O"}, {"frequency_cm-1": 670, "symmetry": "A1g", "relative_intensity": null, "raman_active": true, "kinetic_energy": "O 100%", "motion": "stretches Ag–O and Ga–O"}]}, "structure": {"cell": {"a": 2.984, "c": 18.626}, "sites": [["Ag", "3a", 0, 0, 0], ["Ga", "3b", 0, 0, 0.5], ["O", "6c", 0, 0, 0.1128]], "relaxed_in": "r²SCAN", "starting_structure": "a calculated one from the Open Quantum Materials Database"}, "ground_state": {"method": "r²SCAN", "program": "dft", "energy_above_hull_meV_per_atom": 0, "magnetic_order": "none"}, "notes_on_the_results": {"notes": ["The Born charges, as means over directions and each element's atoms, are 1.17 for Ag, 3.25 for Ga and −2.21 for O."]}, "run_times": {"this_property": ["r²SCAN DFPT Γ-point phonons, permittivity and Born charges with their ground state (4 atoms, 432 k-points, 576-point k-mesh for the field's response in a reduced basis): 3.5 min on 4 vCPUs (Intel Xeon)."]}}